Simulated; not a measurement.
{"step": "Si–H + H′₂ → Si–H′ + HH′", "site": "a dangling bond on Si, backed by three Si (a model of the Pb1 centre)", "place": "0.6 Å into the Si from interface 2, Si(001) under SiO₂", "stack": "SiO₂ on Si(001)", "series": ["a molecule that takes the H off one passivated site (at H136, a dangling bond on Si, backed by three Si (a model of the Pb1 centre)) in a stack of SiO₂ on Si(001), by the molecule", "the step X–H + H′₂ → X–H′ + HH′ (X is the site's own atom), at the dangling bonds in a stack of SiO₂ on Si(001)"], "model": "The clean cell has 258 atoms and is 12.2 × 12.2 Å in the plane. It repeats 18 Å of Si and 12 Å of amorphous SiO₂, with no vacuum. In the plane the Si has r²SCAN's lattice constant (a = 5.444 Å). The film is one small, fully bonded network of about 2.3 g/cm³, which stands in for the glass. The channel's atoms with one, two and three bonds to O number 2, 6 and 2 at interface 1, and 4, 5 and 2 at interface 2. The cell is one of 48 networks that were annealed by switching bonds under a model of springs, with six H atoms on chosen sorts of site. The learned potential PET-MAD relaxed the lowest, and r²SCAN chose among eight for a low energy, a clean gap, a small field in the channel and a usual density. The cell was aged until 47 anneals and pushes with PET-MAD proposed nothing that r²SCAN put 0.01 eV lower. r²SCAN then relaxed its atoms and its period. A real interface has many local structures, and this is only one.", "method": "Plane-wave PAW DFT in our DFT code, with waves that fade out about a cutoff of 510 eV and end at 561, the one k-point (¼, ¼, ¼) and 0.01 eV of Gaussian smearing. A model of springs sketched routes for this step, with its possible partners and the sides from which they meet. A learned potential followed those, and proposed 3 routes. The meta-GGA r²SCAN took a single point at each one's top, and relaxed the ends of each, with all atoms free in a fixed lattice. It ran a climbing-image nudged elastic band of five inner images on 2 of them, and the one with about the lowest top is given, with a preference for the named bonds and for low ends. The screened hybrid HSE06 then relaxed that route's ends and band again. The values in the double range-separated hybrid HISS are single points on HSE06's structures. The values in r²SCAN+rVV10 and the GGA RPBE are single points on r²SCAN's structures. The periodic images of each stage's fitted dipole are removed by this study's own model of layered dielectrics. Every functional's start, top and end were solved with a search for lower electronic states. This is one step at one site of one model, and another mechanism can be lower. The energies have no vibrations, tunnelling or temperature.", "known_errors": "Against 10 measured activation energies of H₂'s reaction with dangling bonds and of the H's loss, with zero-point terms, HSE06 was 0.35 eV off on average (16% of their size). That missed our marks, but beat predicting no change between like cases. The others' mean misses were: HISS 0.36 eV (17%), r²SCAN 0.39 eV (18%). At the Si and Ge of a channel, its barriers counted from H₂ in the gas were on average 0.33 eV too low (21%), and its energies to free an H atom 0.48 eV too high (18%). Some of the measured barriers count from H₂ dissolved in the oxide, which could move that first error by 0.1 eV (6%) either way. Those are all in Si, SiGe, SiC or SiO₂, and no other material's, passivant's or step's energy was checked. In 162 cases drawn at random, a wider search from another seed found a top over 0.1 eV lower in r²SCAN for 11, by up to 1.05 eV (65% of its barrier). In 124 cases, VASP's r²SCAN barrier on the same structures differed by 0.01 eV on average (0.9%).", "conventions": "The reaction energy is the end's less the start's. Each is this route's own local minimum, with the reactants or the products side by side, and their lowest form can lie well under it. Atoms keep their numbers in the clean stack, but for added ones and the site's own H, which follow those, and z runs across the layers. Each near atom is given in one periodic image, so a bond may cross the cell's edge. An IAO charge is an atom's charge in our DFT code's intrinsic atomic orbitals.", "bonds_in_HSE06": {"broken": ["Si7–H259", "H260–H261"], "formed": ["Si7–H260", "H259–H261"]}, "barrier_eV": {"HSE06": 2.53, "HISS": 2.72, "r²SCAN": 2.51, "r²SCAN+rVV10": 2.5, "RPBE": 2.38}, "reverse_barrier_eV": {"HSE06": 2.72, "HISS": 2.9, "r²SCAN": 2.7, "r²SCAN+rVV10": 2.69, "RPBE": 2.59}, "reaction_energy_eV": {"HSE06": -0.18, "HISS": -0.18, "r²SCAN": -0.19, "r²SCAN+rVV10": -0.19, "RPBE": -0.21}, "eV over the neutral passivated site alone and H₂ in the gas": {"start": {"HSE06": 0.4, "HISS": 0.35, "r²SCAN": 0.34, "r²SCAN+rVV10": 0.25, "RPBE": 0.68}, "top": {"HSE06": 2.93, "HISS": 3.08, "r²SCAN": 2.85, "r²SCAN+rVV10": 2.75, "RPBE": 3.06}, "end": {"HSE06": 0.22, "HISS": 0.17, "r²SCAN": 0.15, "r²SCAN+rVV10": 0.06, "RPBE": 0.47}}, "agreement_of_the_functionals": {"spread_of_the_barrier": "0.34 eV, or 13% of HSE06's barrier", "all_give_the_reaction_energy_one_sign": true}, "paths": {"HSE06": {"distance_along_it_angstrom": [0.0, 1.2, 2.53, 3.68, 5.11, 6.54, 7.56], "uncorrected_energy_eV": [0.0, 0.17, 0.81, 2.53, 0.21, -0.18, -0.18], "lengths_angstrom": {"Si7–H259": [1.48, 1.49, 1.49, 1.7, 2.8, 3.58, 3.17], "Si7–H260": [3.42, 3.09, 2.55, 1.69, 1.48, 1.48, 1.48], "H259–H261": [1.99, 1.87, 1.75, 1.1, 0.74, 0.74, 0.74], "H260–H261": [0.74, 0.74, 0.74, 1.02, 1.85, 2.04, 2.62]}}, "r²SCAN": {"distance_along_it_angstrom": [0.0, 1.15, 2.58, 3.69, 5.05, 6.38, 7.38], "uncorrected_energy_eV": [0.0, 0.15, 0.82, 2.51, 0.28, -0.16, -0.19], "lengths_angstrom": {"Si7–H259": [1.49, 1.49, 1.49, 1.7, 2.75, 3.5, 3.17], "Si7–H260": [3.46, 3.2, 2.53, 1.69, 1.48, 1.48, 1.48], "H259–H261": [2.01, 1.88, 1.75, 1.09, 0.74, 0.74, 0.74], "H260–H261": [0.74, 0.74, 0.74, 1.02, 1.83, 2.03, 2.63]}}}, "hydrogen's_vibrations_in_r²SCAN": {"moving_atoms_with_all_others_held": ["H259", "H260", "H261"], "harmonic_modes_per_cm": {"start": [146, 236, 353, 412, 595, 626, 695, 2163, 4436], "top": ["1698i", 312, 470, 631, 1158, 1196, 1550, 1912, 1984], "end": [199, 253, 333, 378, 465, 627, 657, 2190, 4444]}, "zero_point_energy_to_add_eV": {"barrier": {"H": -0.028, "D": -0.02}, "reverse_barrier": {"H": -0.021, "D": -0.015}, "reaction_energy": {"H": -0.007, "D": -0.005}}}, "rates": {"about": "Estimates as (kT/h) exp(−barrier/kT), with any zero-point term above, and with no entropy or tunnelling. They are for atoms that already lie as at that end, so the supply of a reactant isn't in them. A barrier under 0.15 eV has none, nor has a path with no top between its ends, or an end that is held or that lies over a dip. The isotope ratio is from the harmonic partition functions of the modes above. An error of 0.1 eV is a factor of 18 at 125 °C, and of 6 at 400 °C.", "forward at 125 °C": {"log10_per_second": {"HSE06": -18.8, "HISS": -21.2, "r²SCAN": -18.5, "r²SCAN+rVV10": -18.4, "RPBE": -16.9}, "spread_in_decades": 4.3, "rate_over_that_with_D_for_every_moving_H": 2.4}, "forward at 400 °C": {"log10_per_second": {"HSE06": -5.6, "HISS": -7.0, "r²SCAN": -5.4, "r²SCAN+rVV10": -5.4, "RPBE": -4.5}, "spread_in_decades": 2.5, "rate_over_that_with_D_for_every_moving_H": 2.2}, "reverse at 125 °C": {"log10_per_second": {"HSE06": -21.2, "HISS": -23.5, "r²SCAN": -21.0, "r²SCAN+rVV10": -20.9, "RPBE": -19.6}, "spread_in_decades": 3.9, "rate_over_that_with_D_for_every_moving_H": 2.3}, "reverse at 400 °C": {"log10_per_second": {"HSE06": -7.1, "HISS": -8.4, "r²SCAN": -6.9, "r²SCAN+rVV10": -6.8, "RPBE": -6.1}, "spread_in_decades": 2.3, "rate_over_that_with_D_for_every_moving_H": 2.2}}, "electrons_in_HSE06": {"gap of Si, eV": 1.13, "start": {"iao_charges": {"H259": -0.06, "H260": 0.01, "H261": -0.01, "Si7": -0.01}}, "top": {"iao_charges": {"H259": -0.18, "H260": -0.11, "H261": 0.18, "Si7": 0.22}}, "end": {"iao_charges": {"H259": 0.0, "H260": -0.06, "H261": 0.0, "Si7": -0.01}}}, "ends_in_HSE06": {"start": [{"atom": "H259", "bonds_angstrom": {"Si7": 1.485}}, {"atom": "H260", "bonds_angstrom": {"H261": 0.741}}, {"atom": "H261", "bonds_angstrom": {"H260": 0.741}}, {"atom": "Si7", "bonds_angstrom": {"H259": 1.485, "Si17": 2.343, "Si16": 2.375, "Si8": 2.397}, "bond_angles_degrees": [107.6, 108.5, 108.5, 109.8, 110.0, 112.5]}], "end": [{"atom": "H259", "bonds_angstrom": {"H261": 0.741}}, {"atom": "H260", "bonds_angstrom": {"Si7": 1.482}}, {"atom": "H261", "bonds_angstrom": {"H259": 0.741}}, {"atom": "Si7", "bonds_angstrom": {"H260": 1.482, "Si17": 2.352, "Si16": 2.36, "Si8": 2.404}, "bond_angles_degrees": [108.4, 108.5, 108.7, 110.0, 110.6, 110.7]}]}, "near_atoms_in_HSE06_angstrom": {"start": {"H261": [-0.74, -1.84, 0.39], "H260": [-0.84, -2.56, 0.21], "H259": [-0.01, 0.0, 0.32], "Si7": [0.76, 0.14, 1.59], "O191": [1.35, 0.17, -2.04], "O215": [-1.36, -1.56, -2.08], "O209": [2.05, -2.13, -0.86], "Si8": [2.99, 0.82, 1.05], "Si160": [2.17, 1.52, -1.7], "O205": [1.17, 2.63, -1.11], "O204": [-3.18, -1.17, -0.1], "Si17": [-0.28, 1.8, 2.88], "Si143": [-2.85, -1.08, -1.68], "O235": [3.23, 1.16, -0.53], "Si16": [0.81, -1.87, 2.84], "O240": [-2.87, 0.45, -2.19], "Si4": [-1.11, 3.62, 1.64], "O217": [-0.21, 4.18, 0.37], "O257": [-2.58, 3.08, 1.16], "O135": [4.05, -0.34, 1.41], "Si6": [1.07, -3.87, 1.61], "Si174": [1.18, 4.11, -0.47], "O134": [3.52, 2.05, 1.93], "Si2": [-3.97, -1.51, 1.3], "O185": [-0.39, -4.52, 1.08], "Si147": [-3.06, 1.72, -3.16], "O242": [-3.22, 3.01, -2.19], "Si14": [-2.88, -3.12, 2.71], "O250": [0.16, -4.86, -2.17], "Si5": [-1.92, -4.95, 1.57]}, "top, those over 0.1 Å from the start": {"H261": [0.0, 0.0, 0.0], "H260": [0.23, -0.95, 0.26], "H259": [0.01, 1.08, 0.22], "Si7": [0.65, 0.14, 1.48], "O205": [1.23, 2.68, -1.24], "O134": [3.37, 2.02, 1.92], "O185": [-0.44, -4.38, 1.03]}, "end, those over 0.1 Å from the start": {"H261": [-1.54, 1.75, -0.57], "H260": [-0.02, -0.19, 0.34], "H259": [-0.86, 1.52, -0.76], "O185": [-0.43, -4.38, 1.04]}}, "other_routes_in_r²SCAN": ["Its top lies 0.01 eV under the given one's."], "run_times": ["r²SCAN relaxation in our DFT code (258 atoms): 66 s on 16 vCPUs (AMD EPYC).", "r²SCAN single point with a search for lower states in our DFT code, 4 runs (258 to 260 atoms): 109 to 124 s each on 16 vCPUs (AMD EPYC).", "sketches of the reaction's routes from a model of springs, 2 runs: 6 s each on 2 vCPUs (AMD EPYC).", "searches for saddles and their ends with a learned potential, and not DFT, 2 runs (260 atoms): 53 to 122 s each on one shared H100.", "r²SCAN single point in our DFT code, 7 runs (260 atoms): 35 to 79 s each on 16 vCPUs (AMD EPYC, Intel Xeon).", "r²SCAN relaxation of a reaction's end in our DFT code, 14 runs (260 atoms): 65 to 237 s each on 16 vCPUs (AMD EPYC, Intel Xeon).", "r²SCAN elastic band in our DFT code, 4 runs (260 atoms): 717 to 1,603 s each on 16 vCPUs (AMD EPYC, Intel Xeon).", "HSE06 relaxation in our DFT code (258 atoms): 20 s on one H100.", "HSE06 single point with a search for lower states in our DFT code (258 atoms): 34 s on one H200.", "HSE06 relaxation of a reaction's end in our DFT code (260 atoms): 670 s on 16 vCPUs (Intel Xeon).", "HSE06 relaxation of a reaction's end in our DFT code (260 atoms): 22 s on one H100.", "HSE06 elastic band in our DFT code (260 atoms): 145 s on one H100.", "HSE06 single point with a search for lower states in our DFT code, 3 runs (260 atoms): 598 to 1,746 s each on 32 vCPUs (AMD EPYC, Intel Xeon).", "HISS single point with a search for lower states in our DFT code, 3 runs (260 atoms): 746 to 5,182 s each on 32 vCPUs (Intel Xeon).", "HISS single point with a search for lower states in our DFT code (258 atoms): 60 s on one H200.", "RPBE single point with a search for lower states in our DFT code, 4 runs (258 to 260 atoms): 65 to 135 s each on 16 vCPUs (AMD EPYC, Intel Xeon).", "r²SCAN+rVV10 single point with a search for lower states in our DFT code, 4 runs (258 to 260 atoms): 100 to 115 s each on 16 vCPUs (AMD EPYC).", "r²SCAN displacements of hydrogen in our DFT code, 3 runs (260 atoms): 497 to 939 s each on 16 vCPUs (Intel Xeon).", "search of the reaction's routes with the learned potential PET-MAD (260 atoms): 792 s on 16 vCPUs (Intel Xeon)."]}